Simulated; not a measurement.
{"formula": "Ca2Lu2Sn2O", "space_group": "I4/mmm", "property": "electric field gradients and quadrupole couplings", "method": {"name": "r²SCAN", "program": "dft", "known_error": "In our tests on 74 crystals, 83 quadrupole couplings of various elements lay typically 10% from the measured ones, and within 25% four times in five, though small ones can be far off."}, "notes": ["The gradients are for atoms at rest. Vzz is the tensor's principal value of largest size. A coupling is the size of eQVzz/h, for the isotope's tabulated quadrupole moment Q (Stone, IAEA, INDC(NDS)-0833, 2021).", "Spin–orbit coupling is left out, which can move the gradients at and beside Lu and Sn. In our tests it moved some heavy elements' by next to nothing, and Bi's in Bi₂Se₃ by over half."], "caution": "Some of these results are doubtful; see the notes after them.", "structure": {"cell": {"a": 4.595, "c": 16.516}, "sites": [["Ca", "4e", 0, 0, 0.1709], ["Lu", "4c", 0, 0.5, 0], ["Sn", "4e", 0, 0, 0.3694], ["O", "2a", 0, 0, 0]], "relaxed_in": "r²SCAN", "starting_structure": "a guess, made by putting other elements into another crystal's structure, and relaxing or resizing it with learned potentials"}, "values": {"sites": {"Ca": {"Vzz_1e21_V_per_m2": 0.44, "asymmetry": 0.0, "isotope": "43Ca", "quadrupole_coupling_size_MHz": 0.433, "highest_NQR_line_MHz": 0.093}, "Lu": {"Vzz_1e21_V_per_m2": -9.68, "asymmetry": 0.14, "isotope": "175Lu", "quadrupole_coupling_size_MHz": 816, "highest_NQR_line_MHz": 175}, "Sn": {"Vzz_1e21_V_per_m2": -2.79, "asymmetry": 0.0}, "O": {"Vzz_1e21_V_per_m2": 0.75, "asymmetry": 0.0, "Vzz_axis": "along c", "isotope": "17O", "quadrupole_coupling_size_MHz": 0.462, "highest_NQR_line_MHz": 0.139}}}, "ground_state": {"method": "r²SCAN", "program": "dft", "energy_above_hull_meV_per_atom": 0, "magnetic_order": "none"}, "notes_on_the_results": {"notes": ["By Löwdin's projections, O's p orbital along the axis of Vzz holds 1.65 electrons, and the two across it 1.66 each on average. These counts move charge from anions to cations, so they compare only between sites with like neighbours, and to about 0.03 electron. In our tests an imbalance of under 0.2 electron followed the gradient poorly.", "At Ca, Lu and Sn, a coarser mesh of k-points may change the gradient by up to a quarter, or by 0.04 × 10²¹ V/m² where it is small.", "The remaining notes are on the crystal's structure and ground state.", "The ground state's bands, in r²SCAN, touch or overlap only slightly, and that functional can close a real gap."]}, "run_times": {"this_property": ["r²SCAN single point with electric field gradients (7 atoms, 2,352 k-points): 15 s on 16 vCPUs (Intel Xeon).", "r²SCAN single point with electric field gradients (7 atoms, 1,125 k-points): 33 s on 4 vCPUs (Intel Xeon).", "r²SCAN single point (7 atoms, 512 k-points): 33 s on 4 vCPUs (Intel Xeon).", "Together these used 8.4 vCPU-minutes."]}}